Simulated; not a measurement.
{"reaction": "[Mo(NEtMe)4]2 → 2 Mo(NEtMe)4", "what": "Splitting the dimer of tetrakis(ethylmethylamido)molybdenum, in the gas", "ligands": {"NEtMe": "ethylmethylamido"}, "about": "Each species is calculated as one uncharged molecule in vacuum, in its lowest form found, whatever its form in a real solid, liquid or vapour. Molecules are chosen to fill series, and some have never been made.", "series": ["Splitting the dimer of M(NEtMe)4, in the gas", "Splitting the dimer of MoZ4, in the gas"], "method": {"program": "The DFT code, in Gaussian basis sets, with all electrons and scalar relativity (X2C).", "structures": "Shapes, conformers and spins were searched with the learned potential OrbMol-v2. The lowest few of each spin were then relaxed in PBE0-D3(BJ), which also gave the harmonic vibrations. That used x2c-TZVPPall on C and H, and the energies' basis on other atoms.", "energies": "Single points on those structures, each with a search for lower electronic states, in x2c-TZVPPall (quadruple zeta from K on) with added diffuse functions, and with no counterpoise correction. Open shells are unrestricted, and so is a singlet where that lowers it. Each species has the spin that is lowest in ωB97M-V, which is the main method. ωB97M(2) is a double hybrid. Its second-order term can fail badly for a partly filled d shell, above all in the first row.", "thermal_terms": "An ideal gas at 1 bar, of rigid rotors with PBE0-D3(BJ)'s unscaled harmonic vibrations. The entropy of modes under about 100 cm⁻¹ is damped by Grimme's formula. Only one conformer counts, so entropies and free energies of floppy molecules are rough. All the methods share these terms, and the spin–orbit shift.", "charges_and_bond_orders": "Intrinsic charges and spin populations come from the DFT code's own form of intrinsic atomic orbitals, and bond orders are Wiberg–Mayer indices in similar orbitals.", "spin_orbit_coupling": "Its shift is that of self-consistent two-component PBE0, in a triple-zeta basis with spin–orbit core potentials on heavy atoms. A light degenerate radical has its first-order lowering instead, and a free F, Cl or Br atom has its hydride's shift plus that lowering (an atom's from the DFT code's built-in PBE atom)."}, "check_against_measurements": "This reaction counts as unchecked, as the check had too few cases like it. On 20 measured enthalpies of splitting dimers (halides of Li, Na, K, Al, Ga, In, Sn and Fe, and Al2Me6), ωB97M-V is off by a mean of 5 kJ/mol (3.1%), and passes the marks that were set beforehand.", "check_of_the_search": "Of 139 random reactions that were searched again, with 2.5 times the effort and other random starts, 0 of 263 species and 2 of 32 saddles came out over 4 kJ/mol lower. The largest fall in a barrier was 41 kJ/mol (13%). The reaction enthalpies moved by a mean of 0.1 kJ/mol (0.04%). That leaves out 1 whose repeat hadn't ended.", "products_less_reactants": {"enthalpy_at_298_K_kJ_per_mol": {"ωB97M-V": 30.4, "PBE0-D3(BJ)": 28.7, "r²SCAN-D4": 24.4, "ωB97M(2)": 27.8}, "agreement": "The 4 values agree on its sign. They span 6 kJ/mol, or 20% of ωB97M-V's.", "its_parts_kJ_per_mol": {"ωB97M-V electronic energy": 37.1, "spin–orbit shift": 0.0, "PBE0-D3(BJ) zero-point energy": -4.4, "heating to 298 K": -2.3}, "PBE0-D3(BJ)_entropy_at_298_K_J_per_mol_K": 183, "ωB97M-V_Gibbs_energy_at_1_bar_kJ_per_mol": {"298 K": -24, "500 K": -65, "700 K": -105}, "D3(BJ)_dispersion's_part_of_PBE0's_value_kJ_per_mol": 40.9}, "ceilings_on_the_rate": {"method": "A rough ceiling, as no path was searched: the equilibrium constant, times the rate at which the two products would rejoin if every collision of hard spheres 5 Å across did so, and at most kT/h. A barrier to rejoining, a change of spin or the need to line up makes the real rate lower, perhaps by powers of ten. It's the forward rate alone, in the high-pressure limit, so a small molecule at a reactor's pressure can be far slower, and a surface far faster. The rates aren't checked against measurements, and an error of 10 kJ/mol changes one 8-fold at 300 °C. The methods share their entropies, whose error can be tenfold too, and isn't in the spread.", "200 °C": "In every method it's at the cap that kT/h sets, 10^13.0 per s, so the energies don't limit it.", "300 °C": "In every method it's at the cap that kT/h sets, 10^13.1 per s, so the energies don't limit it.", "400 °C": "In every method it's at the cap that kT/h sets, 10^13.1 per s, so the energies don't limit it."}, "species": [{"species": "[Mo(NEtMe)4]2", "name": "tetrakis(ethylmethylamido)molybdenum dimer", "formula": "C24H64Mo2N8", "spin": "singlet", "spins_tried": ["singlet", "quintet"], "starts_relaxed": {"by the learned potential": 138, "by DFT, until clearly higher": 5}, "in_PBE0-D3(BJ)": {"bonds_to_the_centre": [{"ligand": "NEtMe", "count": 8, "distances_Å": {"Mo–N": 1.934}, "bond_order": 1.0, "relaxed_force_constant_N_per_m": 340, "ligand's_intrinsic_charge_e": -0.27}], "angles_degrees": {"N–Mo–N": [107, 108, 110, 112]}, "distance_between_the_centres_Å": 6.967, "bond_order_between_the_centres": 0.0, "centre's_charge_e": {"intrinsic": 1.1, "Bader": 1.89}, "dipole_moment_D": 0.23, "highest_filled_level_eV": -3.93, "orbital_gap_eV": 3.57, "zero_point_energy_kJ_per_mol": 2317.3, "entropy_at_298_K_J_per_mol_K": 1202, "strongest_harmonic_infrared_bands_[cm⁻¹,km/mol]": [[1012, 366], [1210, 211], [2978, 1019], [3048, 267], [3124, 397]], "atoms_Å": "Mo 0.000 0.000 0.000; C -1.246 2.875 2.686; C -1.365 2.296 1.285; N -0.120 1.777 0.753; C 0.851 2.809 0.459; H -0.592 3.748 2.709; H -2.226 3.188 3.054; H -0.843 2.132 3.377; H -1.776 3.064 0.611; H -2.088 1.475 1.302; H 1.228 3.293 1.368; H 1.709 2.376 -0.058; H 0.428 3.596 -0.181; C -0.090 -2.141 3.219; C -1.050 -1.193 2.514; N -1.019 -1.257 1.065; C -1.537 -2.502 0.541; H 0.938 -1.943 2.910; H -0.312 -3.187 2.997; H -0.155 -2.015 4.302; H -2.075 -1.389 2.860; H -0.815 -0.167 2.809; H -1.512 -2.484 -0.549; H -0.967 -3.381 0.871; H -2.580 -2.653 0.854; C 2.388 -3.015 -0.232; C 2.321 -1.638 -0.878; N 1.846 -0.580 -0.005; C 2.771 -0.260 1.059; H 3.090 -3.041 0.603; H 1.405 -3.307 0.145; H 2.713 -3.763 -0.958; H 1.655 -1.682 -1.744; H 3.317 -1.369 -1.262; H 3.739 0.062 0.651; H 2.373 0.558 1.663; H 2.968 -1.105 1.732; C -2.496 -0.941 -3.140; C -2.081 0.108 -2.119; N -0.663 0.101 -1.814; C 0.155 0.595 -2.900; H -2.219 -1.940 -2.798; H -3.577 -0.919 -3.294; H -2.021 -0.772 -4.107; H -2.629 -0.067 -1.189; H -2.386 1.103 -2.480; H 1.193 0.682 -2.574; H 0.141 -0.076 -3.767; H -0.178 1.585 -3.246; Mo -6.037 -2.708 2.181; C -6.471 0.531 4.638; C -7.209 -0.477 3.770; N -6.620 -1.801 3.787; C -6.845 -2.507 5.029; H -5.428 0.617 4.324; H -6.934 1.517 4.561; H -6.483 0.241 5.690; H -7.214 -0.121 2.736; H -8.262 -0.526 4.093; H -7.909 -2.514 5.306; H -6.514 -3.542 4.934; H -6.290 -2.063 5.865; C -3.651 -4.908 4.690; C -3.669 -3.829 3.618; N -4.685 -4.030 2.603; C -4.398 -5.141 1.722; H -3.415 -5.888 4.272; H -4.622 -4.977 5.185; H -2.897 -4.681 5.446; H -3.850 -2.860 4.092; H -2.674 -3.773 3.153; H -5.125 -5.170 0.909; H -3.394 -5.062 1.279; H -4.451 -6.106 2.241; C -5.074 1.020 0.751; C -4.520 -0.296 1.277; N -5.315 -1.452 0.902; C -5.224 -1.774 -0.506; H -5.052 1.060 -0.339; H -6.108 1.159 1.074; H -4.484 1.861 1.121; H -4.484 -0.255 2.369; H -3.482 -0.417 0.936; H -4.185 -1.930 -0.825; H -5.782 -2.689 -0.714; H -5.646 -0.984 -1.139; C -9.785 -2.378 1.382; C -8.559 -2.848 0.611; N -7.583 -3.573 1.403; C -8.055 -4.868 1.843; H -9.489 -1.740 2.217; H -10.450 -1.805 0.732; H -10.358 -3.215 1.784; H -8.057 -1.979 0.176; H -8.880 -3.479 -0.231; H -7.265 -5.384 2.391; H -8.932 -4.810 2.500; H -8.332 -5.495 0.983"}}, {"species": "Mo(NEtMe)4", "name": "tetrakis(ethylmethylamido)molybdenum", "formula": "C12H32MoN4", "spin": "singlet", "spins_tried": ["singlet", "triplet"], "starts_relaxed": {"by the learned potential": 118, "by DFT, until clearly higher": 4}, "in_PBE0-D3(BJ)": {"bonds_to_the_centre": [{"ligand": "NEtMe", "count": 4, "distances_Å": {"Mo–N": 1.934}, "bond_order": 0.99, "relaxed_force_constant_N_per_m": 341, "ligand's_intrinsic_charge_e": -0.28}], "angles_degrees": {"N–Mo–N": [107, 110, 111]}, "centre's_charge_e": {"intrinsic": 1.11, "Bader": 1.9}, "dipole_moment_D": 0.0, "highest_filled_level_eV": -3.94, "orbital_gap_eV": 3.57, "zero_point_energy_kJ_per_mol": 1156.5, "entropy_at_298_K_J_per_mol_K": 692, "strongest_harmonic_infrared_bands_[cm⁻¹,km/mol]": [[609, 163], [1012, 252], [2967, 149], [2976, 582], [3125, 239]], "atoms_Å": "Mo 0.000 0.000 0.000; C 2.932 -0.782 2.725; C 1.923 -1.412 1.776; N 1.732 -0.664 0.548; C 2.832 -0.800 -0.380; H 2.621 0.228 2.998; H 3.923 -0.720 2.273; H 3.022 -1.372 3.639; H 0.956 -1.484 2.284; H 2.234 -2.442 1.546; H 3.057 -1.855 -0.597; H 2.588 -0.305 -1.321; H 3.753 -0.341 0.001; C -0.522 0.925 3.936; C -0.361 1.504 2.538; N -0.990 0.708 1.503; C -2.431 0.823 1.488; H -0.013 1.551 4.673; H -0.095 -0.078 3.985; H -1.572 0.861 4.225; H -0.761 2.530 2.521; H 0.706 1.581 2.307; H -2.839 0.288 0.628; H -2.890 0.391 2.386; H -2.757 1.871 1.424; C -1.981 -1.929 -3.006; C -0.729 -1.932 -2.142; N -0.959 -1.486 -0.782; C -1.650 -2.464 0.029; H -2.413 -0.927 -3.049; H -1.748 -2.245 -4.025; H -2.740 -2.608 -2.614; H 0.015 -1.269 -2.594; H -0.290 -2.942 -2.141; H -1.143 -3.440 0.015; H -1.698 -2.123 1.065; H -2.682 -2.626 -0.307; C -0.429 1.786 -3.648; C -0.838 1.839 -2.184; N 0.215 1.442 -1.271; C 1.252 2.440 -1.128; H -0.111 0.777 -3.920; H -1.264 2.067 -4.293; H 0.396 2.468 -3.860; H -1.691 1.170 -2.030; H -1.188 2.854 -1.941; H 1.828 2.574 -2.052; H 1.956 2.138 -0.350; H 0.840 3.422 -0.853"}}], "notes_on_the_results": {"remarks": ["The lowest dimer found is a loose pair, with no bonded bridge."]}, "run_times": ["search over shapes, conformers and spins, with the learned potential OrbMol-v2, 2 runs (49 to 98 atoms): 2,900 to 8,634 s each on 4 vCPUs (AMD EPYC).", "PBE0-D3(BJ) relaxations and vibrations, in the DFT code (98 atoms): 562 s on one H200.", "single points in four functionals, with PBE0's charges and bond orders, in the DFT code (98 atoms): 277 s on one H200.", "PBE0-D3(BJ) relaxations and vibrations, in the DFT code (49 atoms): 1,262 s on 32 vCPUs (AMD EPYC).", "single points in four functionals, with PBE0's charges and bond orders, in the DFT code (49 atoms): 825 s on 32 vCPUs (AMD EPYC).", "PBE0 single points without and with spin–orbit coupling, in the DFT code (98 atoms): 244 s on 32 vCPUs (AMD EPYC).", "PBE0 single points without and with spin–orbit coupling, in the DFT code (49 atoms): 103 s on 16 vCPUs (AMD EPYC)."]}